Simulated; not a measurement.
{"series": "Ions by the loss of AsH3 from Zr(AsH3)X4, in the gas", "what_changes": "the ligand X", "about": "These values are gathered from the members' own records, and the series may have further members that aren't given here. A pair of members is compared in the methods that have both. The methods disagree on it if two put it in opposite orders, each by more than any stated margin, and it's otherwise too close to tell if one is within that margin. Signs are counted likewise. A percentage is null where the mean size is within the margin. Agreement between methods doesn't show that they're right.", "quantities": [{"quantity": "the threshold at 0 K of dissociative ionisation, in eV", "methods_and_checks": ["A threshold is the least energy that an electron has to bring for the parts at rest, with no barrier or resonance calculated, and a negative one means that the step gives out energy. Single points in PySCF, in a triple-zeta basis with diffuse functions (quadruple zeta for CCSD(T)), on ωB97X-D3(BJ) structures, with a shared spin–orbit shift and, unless the value is vertical, zero-point energy. A member may never have been made. Each ion has the lowest form that any start reached. Other isomers weren't searched for, and may lie lower. The check that follows covers only the members that are marked as within it. On 16 measured thresholds of dissociative ionisation (of halomethanes, three hydrides and three carbonyls), ωB97M-V is off by a mean of 0.25 eV (2.1%), which passes the limit of 3% that was set beforehand, as do its trends."], "members": [{"member": "e⁻ + ZrF4(AsH3) → ZrF4⁺ + AsH3 + 2 e⁻ (X = F)", "ωB97M-V": 14.09, "PBE0-D3(BJ)": 13.93, "r²SCAN-D4": 13.73, "B2GP-PLYP-D3(BJ)": 14.43, "CCSD(T)": 14.41}, {"member": "e⁻ + ZrCl4(AsH3) → ZrCl4⁺ + AsH3 + 2 e⁻ (X = Cl)", "ωB97M-V": 11.58, "PBE0-D3(BJ)": 11.45, "r²SCAN-D4": 11.33, "B2GP-PLYP-D3(BJ)": 11.73, "CCSD(T)": 11.67}], "agreement": {"margin": 0.05, "all methods": {"on_each_member's_sign": {"agree": 2, "disagree": 0}, "on_each_pair's_order": {"agree": 1, "disagree": 0}}, "PBE0-D3(BJ) against ωB97M-V": {"on_each_member's_sign": {"agree": 2, "disagree": 0}, "on_each_pair's_order": {"agree": 1, "disagree": 0}, "mean_difference": -0.145, "mean_absolute_difference_as_percent_of_the_mean_size": 1.1, "mean_absolute_difference_in_changes_between_members_as_percent_of_their_mean_size": 1.2}, "r²SCAN-D4 against ωB97M-V": {"on_each_member's_sign": {"agree": 2, "disagree": 0}, "on_each_pair's_order": {"agree": 1, "disagree": 0}, "mean_difference": -0.305, "mean_absolute_difference_as_percent_of_the_mean_size": 2.4, "mean_absolute_difference_in_changes_between_members_as_percent_of_their_mean_size": 4.4}, "B2GP-PLYP-D3(BJ) against ωB97M-V": {"on_each_member's_sign": {"agree": 2, "disagree": 0}, "on_each_pair's_order": {"agree": 1, "disagree": 0}, "mean_difference": 0.245, "mean_absolute_difference_as_percent_of_the_mean_size": 1.9, "mean_absolute_difference_in_changes_between_members_as_percent_of_their_mean_size": 7.6}, "CCSD(T) against ωB97M-V": {"on_each_member's_sign": {"agree": 2, "disagree": 0}, "on_each_pair's_order": {"agree": 1, "disagree": 0}, "mean_difference": 0.205, "mean_absolute_difference_as_percent_of_the_mean_size": 1.6, "mean_absolute_difference_in_changes_between_members_as_percent_of_their_mean_size": 9.2}}}, {"quantity": "the threshold at 0 K of dissociative attachment, with the electron on what remains, in eV", "methods_and_checks": ["A threshold is the least energy that an electron has to bring for the parts at rest, with no barrier or resonance calculated, and a negative one means that the step gives out energy. Single points in PySCF, in a triple-zeta basis with diffuse functions (quadruple zeta for CCSD(T)), on ωB97X-D3(BJ) structures, with a shared spin–orbit shift and, unless the value is vertical, zero-point energy. A member may never have been made. Each ion has the lowest form that any start reached. Other isomers weren't searched for, and may lie lower. Thresholds of attachment aren't checked against measurements."], "members": [{"member": "e⁻ + ZrF4(AsH3) → ZrF4⁻ + AsH3 (X = F)", "ωB97M-V": -0.27, "PBE0-D3(BJ)": -0.27, "r²SCAN-D4": -0.3, "B2GP-PLYP-D3(BJ)": -0.16, "CCSD(T)": -0.26}, {"member": "e⁻ + ZrCl4(AsH3) → ZrCl4⁻ + AsH3 (X = Cl)", "ωB97M-V": -1.41, "PBE0-D3(BJ)": -1.25, "r²SCAN-D4": -1.26, "B2GP-PLYP-D3(BJ)": -1.09, "CCSD(T)": -1.3}], "agreement": {"margin": 0.05, "all methods": {"on_each_member's_sign": {"agree": 2, "disagree": 0}, "on_each_pair's_order": {"agree": 1, "disagree": 0}}, "PBE0-D3(BJ) against ωB97M-V": {"on_each_member's_sign": {"agree": 2, "disagree": 0}, "on_each_pair's_order": {"agree": 1, "disagree": 0}, "mean_difference": 0.08, "mean_absolute_difference_as_percent_of_the_mean_size": 9.5, "mean_absolute_difference_in_changes_between_members_as_percent_of_their_mean_size": 14.0}, "r²SCAN-D4 against ωB97M-V": {"on_each_member's_sign": {"agree": 2, "disagree": 0}, "on_each_pair's_order": {"agree": 1, "disagree": 0}, "mean_difference": 0.06, "mean_absolute_difference_as_percent_of_the_mean_size": 10.7, "mean_absolute_difference_in_changes_between_members_as_percent_of_their_mean_size": 15.8}, "B2GP-PLYP-D3(BJ) against ωB97M-V": {"on_each_member's_sign": {"agree": 2, "disagree": 0}, "on_each_pair's_order": {"agree": 1, "disagree": 0}, "mean_difference": 0.215, "mean_absolute_difference_as_percent_of_the_mean_size": 25.6, "mean_absolute_difference_in_changes_between_members_as_percent_of_their_mean_size": 18.4}, "CCSD(T) against ωB97M-V": {"on_each_member's_sign": {"agree": 2, "disagree": 0}, "on_each_pair's_order": {"agree": 1, "disagree": 0}, "mean_difference": 0.06, "mean_absolute_difference_as_percent_of_the_mean_size": 7.1, "mean_absolute_difference_in_changes_between_members_as_percent_of_their_mean_size": 8.8}}}]}